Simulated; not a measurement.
{"formula": "CuAgZn", "space_group": "Imm2", "property": "Bader charges", "method": {"name": "r²SCAN, with Bader's analysis of the density", "program": "our DFT code", "known_error": "In our tests on over 100 crystals, our DFT code's and VASP's mean charges of an element differed by 0.01 e in the median, and by about 0.3 e at most, in perchlorates, where our DFT code's match a calculation with all the electrons."}, "notes": ["A Bader charge is not an oxidation state: in a salt it's usually smaller, and in an alloy it also counts how the atoms share the space.", "Our own script averages the atoms' charges, and gives any maximum of the density on a bond between two like atoms of a non-metal or metalloid to those atoms.", "Electrons between the atoms, as in an electride, count as an atom's unless the density has a maximum there."], "structure": {"cell": {"a": 2.992, "b": 3.036, "c": 9.298}, "sites": [["Cu", "2a", 0, 0, 0], ["Ag", "2a", 0, 0, 0.3214], ["Zn", "2a", 0, 0, 0.6396]], "relaxed_in": "r²SCAN", "starting_structure": "a calculated one from the Alexandria database"}, "values": {"mean_charges_e": {"Cu": -0.05, "Ag": -0.2, "Zn": 0.25}, "mean_basin_volumes_Å3": {"Cu": 12.7, "Ag": 17.0, "Zn": 12.5}}, "ground_state": {"method": "r²SCAN", "program": "our DFT code", "energy_above_hull_meV_per_atom": 63, "magnetic_order": "none"}, "notes_on_the_results": {"notes": ["The remaining notes are on the crystal's structure and ground state.", "The crystal's structure is within 0.1 Å of space group I4mm."]}, "run_times": {"this_property": ["Our DFT code, r²SCAN single point with Bader charges (3 atoms, 5,184 k-points): 65 s on 16 vCPUs (Intel Xeon)."]}}